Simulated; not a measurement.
{"formula": "LaPd3Ge", "space_group": "Cmcm", "property": "orbital make-up of the electronic states", "method": {"name": "r²SCAN, with Löwdin's projections of the states", "program": "our DFT code", "known_error": "In our tests on 61 crystals, our DFT code and VASP agreed within 0.05 eV on a centre and 1 point on a share nine times in ten, but another choice of orbitals often changes a share by 10 to 60% of itself, and typically moves a centre by 0.1 eV, or by 0.3 for an early metal's d and 0.7 for a metal's p."}, "notes": ["Our DFT code projects the states on free atoms' orbitals, made orthogonal by Löwdin's method, and our own script averages over energy, so counts and shares are approximate.", "A shell's centre is the mean energy of the middle 80% of its filled states, over all its element's atoms, and its marks are the means around their 10% and 90% points. Its count includes its share of the bonds, so a formally empty shell has one too.", "Energies are from the Fermi level, and states are counted down to −12 eV, or −17 for La 5d, Ge 4s and Ge 4p. A shell may have gaps between its marks, so its centre is a mean and needn't be a level. Weight in a distant band can pull a mark far out, and the centre too.", "Densities of states are of both spins, and are converged to about 5%, except beside narrow peaks and in dips. Those at the Fermi level are averaged over about 0.1 eV, so beside a steep edge they take in its tail.", "The rest of the states lies in shells that aren't named, such as most elements' outer s, or in no orbital, as between the atoms. Most metals' empty p shells aren't projected on, so their neighbours' counts and shares take in part of that weight.", "The d shell of La is wide enough to take in part of the neighbours' states, so its weight in the filled states and at the Fermi level can be too high.", "The f shell of La is empty in the free atom, so its count is mixed in from other states, and its weight in the filled states and at the Fermi level depends much on the projection."], "structure": {"cell": {"a": 5.812, "b": 10.983, "c": 6.043}, "sites": [["La", "4c", 0, 0.2397, 0.25], ["Pd", "4c", 0, 0.6693, 0.25], ["Pd", "8e", 0.2626, 0, 0], ["Ge", "4c", 0, 0.8904, 0.25]], "relaxed_in": "r²SCAN", "starting_structure": "a calculated one from the Alexandria database"}, "values": {"filled_shells": {"La 5d": {"electrons_per_atom": 1.9, "centre_eV": -2.78, "lower_mark_eV": -6.1, "upper_mark_eV": -0.3}, "La 4f": {"electrons_per_atom": 0.2, "centre_eV": -2.29, "lower_mark_eV": -4.4, "upper_mark_eV": -0.3}, "Pd 4d": {"electrons_per_atom": 9.3, "centre_eV": -3.31, "lower_mark_eV": -4.8, "upper_mark_eV": -1.8}, "Ge 4s": {"electrons_per_atom": 1.4, "centre_eV": -9.32, "lower_mark_eV": -10.1, "upper_mark_eV": -3.6}, "Ge 4p": {"electrons_per_atom": 2.8, "centre_eV": -3.54, "lower_mark_eV": -5.3, "upper_mark_eV": -0.6}}, "states_at_the_fermi_level_per_eV_per_atom": 0.54, "mean_states_per_eV_per_atom_in_ranges_from_the_fermi_level": {"−1.5 to 0 eV": 0.44, "−0.3 to 0 eV": 0.56, "0 to 0.3 eV": 0.55, "0 to 1.5 eV": 0.61}, "shares_at_the_fermi_level_percent": {"Pd 4d": 28, "La 5d": 26, "Ge 4p": 24, "La 4f": 3, "Ge 4s": 2, "the rest": 16}, "states_at_the_fermi_level_per_eV_per_atom_of_its_element": {"La 5d": 0.71, "La 4f": 0.083, "Pd 4d": 0.26, "Ge 4s": 0.065, "Ge 4p": 0.64}}, "ground_state": {"method": "r²SCAN", "program": "our DFT code", "energy_above_hull_meV_per_atom": 24, "magnetic_order": "none"}, "notes_on_the_results": {"notes": ["Within 1.5 eV of the Fermi level the density of states, per eV and atom and averaged over about 0.1 eV, is highest (0.82) at +1.45 eV. Within 1.5 eV of the Fermi level it is lowest (0.28) at −0.75 eV."]}, "run_times": {"this_property": ["Our DFT code, r²SCAN single point with density of states (10 atoms, 294 k-points, 1,859-point k-mesh for the density of states): 42 s on 16 vCPUs (AMD EPYC)."]}}